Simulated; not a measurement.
{"formula": "Rb2K3NpO6", "space_group": "C2/m", "property": "Mössbauer parameters", "of": {"nucleus": "237Np"}, "method": {"name": "r²SCAN", "program": "dft", "known_error": "In our tests its isomer shifts missed 6 measured ones by 6 mm/s on average, of a range of 92."}, "notes": ["The parameters are for atoms at rest. They are calculated with harder PAW data than usual. Velocities are for the γ ray of 59.54 keV. The coupling is eQVzz, for the ground level's tabulated quadrupole moment Q of +3886 mb (Stone, IAEA, INDC(NDS)-0833, 2021).", "The isomer shift is against NpAl₂, from the density at the nucleus by a straight line that is fitted to the measured shifts of 6 sites. So few sites, of which only one is in a metal, make the known error itself unsure. The one of Np(VI) was missed by 16 mm/s when it was left out of the fit. We haven't compared this nucleus's calculated couplings with measured ones.", "Spin–orbit coupling is left out, which can move the gradients at and beside Np. In our tests it moved some heavy elements' by next to nothing, and Bi's in Bi₂Se₃ by over half.", "The remaining notes are on the crystal's structure and ground state.", "Where empty 5f levels set the gap, that in r²SCAN can be far narrower than a hybrid functional's, and we haven't tested it against measurement.", "With spin–orbit coupling a gap in r²SCAN is usually too narrow, so it needn't be nearer the real one than the gap without."], "values": {"sites": {"Np": {"isomer_shift_mm_per_s": -80, "quadrupole_coupling_mm_per_s": -16.6, "Vzz_1e21_V_per_m2": -8.49, "asymmetry": 0.62, "Vzz_axis": "at 73° to its shortest bond (to O)"}}}, "structure": {"cell": {"a": 6.753, "b": 11.579, "c": 6.363, "beta": 111.69}, "sites": [["Rb", "4g", 0, 0.1667, 0], ["K", "2c", 0, 0, 0.5], ["K", "4h", 0, 0.3373, 0.5], ["Np", "2b", 0, 0.5, 0], ["O", "4i", 0.3214, 0, 0.1934], ["O", "8j", 0.1907, 0.3762, 0.2054]], "relaxed_in": "r²SCAN", "starting_structure": "a calculated one from the Alexandria database"}, "ground_state": {"method": "r²SCAN", "program": "dft", "energy_above_hull_meV_per_atom": 11, "magnetic_order": "none"}, "run_times": {"this_property": ["r²SCAN single point with electric field gradients (12 atoms, 180 k-points, 800 eV cutoff): 1.9 min on 4 vCPUs (Intel Xeon)."]}}